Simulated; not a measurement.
{"material": "AlN with Hf on 12.5% of the cation sites and compensating vacancies on 4.17% of the cation sites, stress-free", "series": ["AlN with 3n Hf on cation sites and n cation vacancies, in a cell of 48 formula units, stress-free: the number n changes", "Wurtzites with 6 Hf on cation sites and 2 cation vacancies, in a cell of 48 formula units, stress-free: the host changes", "AlN with 6 X on cation sites and 2 cation vacancies, in a cell of 48 formula units, stress-free: the element X changes"], "method": "Plane-wave PAW DFT in our DFT code, with static nuclei, in a neutral periodic cell of 48 formula units, Al40Hf6N48. Structures were searched with the learned potential PET-MAD, which also proposed the steps, and relaxed on r²SCAN+rVV10's forces at the k-point (¼, ¼, ¼). Values in r²SCAN, PBEsol and LDA are each relaxed again in that functional, on its own lattice, and HSE06's are single points on the r²SCAN+rVV10 structures. Energies, gaps and charges are taken on four k-points that include Γ, after a search for lower electronic states, which also tries spin in the main method, and in the others if the gap is narrow. A gap is between the last filled and the first empty level there, a defect's included. The smooth cutoff is centred at 570 eV, or 510 eV in HSE06. The cell's size and c/a are free, and it keeps its hexagonal or cubic shape. The cations are in one fixed quasi-random arrangement. Coordinations are Hoppe's effective ones, with their weighted bond lengths. PET-MAD tried each compensating vacancy or guest anion on each site in turn, separately in each stress-free phase. The layered structure is the wurtzite's own cell, relaxed with each column's mean buckling held at zero, so it needn't be a minimum. Rock salt and zinc blende have a quasi-random arrangement of their own. Two cells' levels are lined up by the mean electrostatic potential at their N atoms. There is no vibrational, surface or interface energy.", "known_errors": ["The checks against measurements give mean differences, for r²SCAN+rVV10 unless another method is named. Our marks were set beforehand. A value's is in brackets, and changes between compositions or stresses have to be within 50% of their size, with 80% going the right way.", "The lattice constant a, against AlScN and GaScN films: 0.8% off on 13 values (mark 1%); the changes are 31% off; 9 of 9 go the right way. This met our marks.", "The ratio c/a, against AlScN, AlBN, GaScN and ZnMgO films: 0.9% off on 20 values (mark 1.5%); the changes are 33% off; 12 of 12 go the right way. This met our marks.", "The HSE06 gap, against AlScN, AlBN, AlYN and ZnMgO films: 12% off on 13 values (mark 10%); the changes are 39% off; 7 of 8 go the right way. This missed our marks.", "The dopant's share past which rock salt is lower than wurtzite, against where it first appears in films: 33% off on 4 values (mark 25%). This missed our marks. It's 49% against 35 to 40% in AlScN, 37% against 58% in ZnMgO, and 19% against 30% in AlCrN.", "Other dopants weren't checked, nor the effects of vacancies or strain.", "VASP's r²SCAN+rVV10 differs by 1% on 7 energies (of 339 meV per formula unit on average).", "In undoped crystals, on 33 energies (of 350 meV per formula unit on average), the differences from the RPA are 3% for r²SCAN+rVV10, 5% for r²SCAN, 9% for PBEsol, 6% for LDA and 4% for HSE06.", "A doped cell's stress-free phases are searched twice, the second time harder. So a lower form may remain.", "Another quasi-random arrangement of the dopants changed 36 energies between phases by 5% on average, and 27 meV per formula unit at most."], "energy_over_the_wurtzite_phase_meV_per_formula_unit": {"layered hexagonal (held flat)": {"r²SCAN+rVV10": 136.2, "r²SCAN": 145.8, "PBEsol": 104.0, "LDA": 100.2, "HSE06": 135.2, "methods_agree_on_the_sign": "yes"}, "rock salt": {"r²SCAN+rVV10": 204.7, "r²SCAN": 247.2, "PBEsol": 121.6, "LDA": 107.9, "HSE06": 203.1, "methods_agree_on_the_sign": "yes"}, "zinc blende": {"r²SCAN+rVV10": 89.2, "r²SCAN": 90.4, "PBEsol": 85.8, "LDA": 86.7, "HSE06": 95.4, "methods_agree_on_the_sign": "yes"}}, "lowest_of_these": {"r²SCAN+rVV10": "wurtzite", "r²SCAN": "wurtzite", "PBEsol": "wurtzite", "LDA": "wurtzite", "HSE06": "wurtzite"}, "changes": {"from": "AlN, stress-free", "the layered hexagonal (held flat) phase's energy over the wurtzite phase's, in meV per formula unit": {"r²SCAN+rVV10": -81.2, "r²SCAN": -81.6, "PBEsol": -80.7, "LDA": -81.0, "HSE06": -80.7, "methods_agree_on_the_sign": "yes"}, "the rock salt phase's energy over the wurtzite phase's, in meV per formula unit": {"r²SCAN+rVV10": -96.2, "r²SCAN": -95.0, "PBEsol": -87.1, "LDA": -86.1, "HSE06": -87.3, "methods_agree_on_the_sign": "yes"}, "the zinc blende phase's energy over the wurtzite phase's, in meV per formula unit": {"r²SCAN+rVV10": 41.3, "r²SCAN": 42.1, "PBEsol": 41.3, "LDA": 41.6, "HSE06": 43.1, "methods_agree_on_the_sign": "yes"}, "the wurtzite phase's gap, in eV": {"r²SCAN+rVV10": -1.72, "r²SCAN": -1.7, "PBEsol": -1.39, "LDA": -1.75, "HSE06": -1.63, "methods_agree_on_the_sign": "yes"}, "the wurtzite phase's last filled and first empty levels, in eV": {"HSE06": [0.95, -0.68]}}, "phases": {"wurtzite": {"search": "PET-MAD relaxed 171 starts, of which 168 kept this phase, and r²SCAN+rVV10 refined 4.", "r²SCAN+rVV10": {"a_A": 3.18, "c_A": 4.955, "c_over_a": 1.558, "mean_u": 0.3941, "least_and_most_buckling_of_a_column_A": [0.06, 0.61], "volume_per_cation_site_A3": 21.69, "by_element": {"Al": {"coordination": 4.0, "bond_A": 1.895, "bader_charge_e": 2.5}, "Hf": {"coordination": 4.1, "bond_A": 2.053, "bader_charge_e": 2.35}, "N": {"coordination": 3.7, "bond_A": 1.907, "bader_charge_e": -2.38}}}, "r²SCAN": {"a_A": 3.183, "c_A": 4.968}, "PBEsol": {"a_A": 3.189, "c_A": 4.953}, "LDA": {"a_A": 3.165, "c_A": 4.91}, "gap_eV": {"r²SCAN+rVV10": 3.17, "r²SCAN": 3.2, "PBEsol": 2.72, "LDA": 2.67, "HSE06": 4.0}, "lowest_sites_found": [{"what": "cation vacancy", "bonded_sites": ["N", "N", "N", "N"], "nearest_dopant_A": 3.1, "nearest_vacancy_A": 4.4}, {"what": "cation vacancy", "bonded_sites": ["N", "N", "N", "N"], "nearest_dopant_A": 3.1, "nearest_vacancy_A": 4.4}]}, "layered hexagonal (held flat)": {"r²SCAN+rVV10": {"a_A": 3.345, "c_A": 4.237, "c_over_a": 1.267, "mean_u": 0.5, "least_and_most_buckling_of_a_column_A": [0.0, 0.0], "volume_per_cation_site_A3": 20.53, "by_element": {"Al": {"coordination": 4.5, "bond_A": 1.948, "bader_charge_e": 2.52}, "Hf": {"coordination": 4.8, "bond_A": 2.071, "bader_charge_e": 2.36}, "N": {"coordination": 4.3, "bond_A": 1.963, "bader_charge_e": -2.4}}}, "r²SCAN": {"a_A": 3.349, "c_A": 4.245}, "PBEsol": {"a_A": 3.356, "c_A": 4.234}, "LDA": {"a_A": 3.332, "c_A": 4.193}, "gap_eV": {"r²SCAN+rVV10": 2.89, "r²SCAN": 2.92, "PBEsol": 2.45, "LDA": 2.42, "HSE06": 3.67}, "last_filled_and_first_empty_levels'_shifts_from_the_wurtzite_phase_eV": {"HSE06": [0.37, 0.03]}}, "rock salt": {"search": "PET-MAD relaxed 171 starts, of which 171 kept this phase, and r²SCAN+rVV10 refined 13.", "r²SCAN+rVV10": {"a_A": 4.127, "volume_per_cation_site_A3": 17.57, "by_element": {"Al": {"coordination": 5.8, "bond_A": 2.034, "bader_charge_e": 2.54}, "Hf": {"coordination": 5.5, "bond_A": 2.12, "bader_charge_e": 2.41}, "N": {"coordination": 5.5, "bond_A": 2.043, "bader_charge_e": -2.41}}}, "r²SCAN": {"a_A": 4.132}, "PBEsol": {"a_A": 4.134}, "LDA": {"a_A": 4.1}, "gap_eV": {"r²SCAN+rVV10": 2.7, "r²SCAN": 2.73, "PBEsol": 2.18, "LDA": 2.13, "HSE06": 3.45}, "last_filled_and_first_empty_levels'_shifts_from_the_wurtzite_phase_eV": {"HSE06": [0.12, -0.43]}, "lowest_sites_found": [{"what": "cation vacancy", "bonded_sites": ["N", "N", "N", "N", "N", "N"], "nearest_dopant_A": 2.9, "nearest_vacancy_A": 2.9}, {"what": "cation vacancy", "bonded_sites": ["N", "N", "N", "N", "N", "N"], "nearest_dopant_A": 2.9, "nearest_vacancy_A": 2.9}]}, "zinc blende": {"search": "PET-MAD relaxed 171 starts, of which 171 kept this phase, and r²SCAN+rVV10 refined 7.", "r²SCAN+rVV10": {"a_A": 4.426, "volume_per_cation_site_A3": 21.67, "by_element": {"Hf": {"coordination": 4.0, "bond_A": 2.061, "bader_charge_e": 2.36}, "Al": {"coordination": 4.0, "bond_A": 1.894, "bader_charge_e": 2.49}, "N": {"coordination": 3.7, "bond_A": 1.906, "bader_charge_e": -2.37}}}, "r²SCAN": {"a_A": 4.432}, "PBEsol": {"a_A": 4.434}, "LDA": {"a_A": 4.399}, "gap_eV": {"r²SCAN+rVV10": 2.19, "r²SCAN": 2.22, "PBEsol": 1.7, "LDA": 1.71, "HSE06": 2.86}, "last_filled_and_first_empty_levels'_shifts_from_the_wurtzite_phase_eV": {"HSE06": [0.22, -0.92]}, "lowest_sites_found": [{"what": "cation vacancy", "bonded_sites": ["N", "N", "N", "N"], "nearest_dopant_A": 3.1, "nearest_vacancy_A": 3.1}, {"what": "cation vacancy", "bonded_sites": ["N", "N", "N", "N"], "nearest_dopant_A": 3.1, "nearest_vacancy_A": 3.1}]}}, "r²SCAN+rVV10_structure_of_the_wurtzite_phase": {"cell_A": [[9.539, 0.0, 0.0], [0.0, 11.014, 0.0], [0.0, 0.0, 9.91]], "fractional_positions": {"Al": "0.9983 0.0007 0.0016; 0.1660 0.2495 0.0016; 0.0021 0.1625 0.2521; 0.1592 0.4151 0.2447; 0.9934 0.9992 0.5026; 0.1623 0.2504 0.5033; 0.9999 0.1663 0.7531; 0.1654 0.4131 0.7561; 0.0027 0.5026 0.9989; 0.1645 0.7497 0.0017; 0.0007 0.6694 0.2532; 0.1582 0.9174 0.2455; 0.0026 0.5009 0.5063; 0.1527 0.7520 0.4971; 0.9962 0.6680 0.7528; 0.1598 0.9207 0.7565; 0.3314 0.0028 0.0068; 0.5016 0.2484 0.0106; 0.3348 0.1729 0.2472; 0.5114 0.2416 0.4955; 0.3303 0.1614 0.7572; 0.3364 0.4998 0.0197; 0.4940 0.7543 0.9877; 0.3224 0.6812 0.2552; 0.4977 0.9227 0.2465; 0.5060 0.9208 0.7563; 0.6676 0.0007 0.0028; 0.8338 0.2442 0.9984; 0.6641 0.1572 0.2509; 0.6713 0.9968 0.5012; 0.8363 0.2458 0.5069; 0.6710 0.1590 0.7538; 0.8429 0.4157 0.7588; 0.6636 0.4999 0.9969; 0.8363 0.7531 0.0017; 0.8356 0.9188 0.2526; 0.6843 0.5027 0.5140; 0.8316 0.7493 0.5044; 0.6758 0.6742 0.7590; 0.8349 0.9170 0.7522", "Hf": "0.3330 0.9982 0.4912; 0.5049 0.4082 0.7278; 0.3466 0.4945 0.4447; 0.3345 0.6707 0.7252; 0.8262 0.4122 0.2481; 0.6563 0.6717 0.2498", "N": "0.9977 0.0014 0.1920; 0.1628 0.2502 0.1924; 0.0008 0.1636 0.4455; 0.1518 0.4090 0.4376; 0.9984 0.0032 0.6946; 0.1660 0.2479 0.6963; 0.0014 0.1657 0.9432; 0.1693 0.4168 0.9491; 0.0027 0.5063 0.1896; 0.1587 0.7547 0.1920; 0.9956 0.6637 0.4450; 0.1483 0.9126 0.4364; 0.0049 0.5004 0.6992; 0.1496 0.7613 0.6900; 0.9992 0.6675 0.9430; 0.1654 0.9172 0.9470; 0.3236 0.0026 0.2012; 0.5035 0.2280 0.1927; 0.3324 0.1818 0.4414; 0.5281 0.4078 0.4984; 0.3307 0.9958 0.7009; 0.5004 0.2245 0.6920; 0.3310 0.1674 0.9465; 0.4967 0.4154 0.9453; 0.3180 0.5116 0.2156; 0.4777 0.7620 0.1828; 0.3158 0.6740 0.4511; 0.5110 0.9331 0.4318; 0.3212 0.4896 0.6794; 0.5138 0.7572 0.7267; 0.3271 0.6626 0.9432; 0.4982 0.9250 0.9482; 0.6708 0.9933 0.1916; 0.8339 0.2338 0.1894; 0.6774 0.1628 0.4440; 0.8407 0.4117 0.4562; 0.6717 0.9979 0.6940; 0.8337 0.2503 0.6988; 0.6681 0.1658 0.9428; 0.8366 0.4138 0.9513; 0.6640 0.5027 0.1826; 0.8433 0.7567 0.1921; 0.6864 0.6546 0.4461; 0.8343 0.9142 0.4447; 0.6885 0.5095 0.7074; 0.8371 0.7533 0.6966; 0.6693 0.6697 0.9536; 0.8341 0.9179 0.9431"}}, "run_times": ["one phase's search with PET-MAD, and its r²SCAN+rVV10 relaxations in our DFT code (94 atoms): 642 s on 4 vCPUs (AMD EPYC).", "one phase's search with PET-MAD, and its r²SCAN+rVV10 relaxations in our DFT code, 5 runs (94 atoms): 474 to 1,647 s each on 8 vCPUs (AMD EPYC, AMD EPYC 9755, Intel Xeon).", "one route's r²SCAN+rVV10 relaxations and elastic bands in our DFT code, with starts and steps from PET-MAD (94 atoms): 777 s on 8 vCPUs (Intel Xeon).", "r²SCAN+rVV10 single points in our DFT code, with a search for lower electronic states and Bader charges (94 atoms): 1,901 s on 8 vCPUs (Intel Xeon).", "the phases, bands and saddle relaxed again in r²SCAN, in our DFT code, with steps from PET-MAD (94 atoms): 623 s on 8 vCPUs (Intel Xeon).", "r²SCAN single points in our DFT code, with a search for lower electronic states (94 atoms): 331 s on 8 vCPUs (Intel Xeon).", "the phases, bands and saddle relaxed again in PBEsol, in our DFT code, with steps from PET-MAD (94 atoms): 472 s on 8 vCPUs (Intel Xeon).", "PBEsol single points in our DFT code, with a search for lower electronic states (94 atoms): 98 s on 8 vCPUs (Intel Xeon).", "the phases, bands and saddle relaxed again in LDA, in our DFT code, with steps from PET-MAD (94 atoms): 497 s on 8 vCPUs (Intel Xeon).", "LDA single points in our DFT code, with a search for lower electronic states (94 atoms): 72 s on 8 vCPUs (Intel Xeon).", "HSE06 single points in our DFT code, with a search for lower electronic states (94 atoms): 618 s on 16 vCPUs (AMD EPYC)."]}